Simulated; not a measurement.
{"formula": "Y2OS2", "space_group": "P2_1/c", "property": "quasiparticle band gap", "method": {"name": "G₀W₀ from r²SCAN, without phonons or spin–orbit coupling, but for the values that name the coupling", "program": "dft", "known_error": "In our tests on 25 oxides such as SnO₂, CaO and LaAlO₃, G₀W₀ from r²SCAN missed 12 measured band gaps by 0.4 eV on average, either way, and lay 0.3 above 13 edges of absorption."}, "notes": ["For the gap with spin–orbit coupling, each band edge is moved as the coupling moves it in r²SCAN.", "Excitons absorb light below this gap: by some tens of meV in a covalent semiconductor, by up to several tenths of an eV in an oxide, and by 1 to 4 eV where molecular ions or separate groups, such as NO₂⁻ or VO₄³⁻, hold them.", "The DFT code gives the quasiparticle levels, and our own scripts extrapolate them in plane waves and k-points and interpolate them onto a denser mesh of k-points.", "Coordinates of k are in the reciprocal axes of the conventional cell."], "caution": "Some of these results are doubtful; see the notes after them.", "values": {"band_gap_eV": 4.1, "gap_type": "indirect", "valence_top_at": "Γ", "conduction_bottom_at": "near k = (0.38, 0.34, −0.04)", "least_direct_gap_eV": 4.21, "least_direct_gap_at": "Γ", "numerical_error_eV": 0.06, "quasiparticle_weight_at_valence_top": 0.78, "quasiparticle_weight_at_conduction_bottom": 0.81, "gap_between_the_same_states_in_r²SCAN_eV": 2.95, "gap_between_the_same_states_with_bare_exchange_eV": 10.3, "band_gap_with_spin_orbit_eV": 4.09, "conduction_bottom_with_spin_orbit_at": "near k = (0.46, 0.33, −0.02)", "least_direct_gap_with_spin_orbit_eV": 4.2}, "structure": {"cell": {"a": 8.282, "b": 6.89, "c": 6.866, "beta": 99.48}, "sites": [["Y", "4e", 0.0757, 0.1444, 0.3217], ["Y", "4e", 0.3612, 0.5541, 0.2497], ["O", "4e", 0.1166, 0.0872, 0.6494], ["S", "4e", 0.1801, 0.6335, 0.5758], ["S", "4e", 0.4241, 0.2234, 0.4694]], "relaxed_in": "r²SCAN", "starting_structure": "a measured one from the Crystallography Open Database"}, "ground_state": {"method": "r²SCAN", "program": "dft", "energy_above_hull_meV_per_atom": 11, "band_gap_eV": 2.95, "magnetic_order": "none"}, "notes_on_the_results": {"notes": ["Those differ slightly, which adds to the error of any difference between the runs, and can by itself fail a check.", "On 16 k-points, with the screening and the empty bands cut off at 100 eV, G₀W₀'s gap is an unconverged 3.94 eV. Extrapolating the mesh, from 8 and 16 points, changes that by 0.00 eV. Extrapolating the basis, by runs with harder PAW files and cutoffs of up to 260 eV on a coarser mesh, and by a remainder that is fitted to higher cutoffs in small cells, changes it by +0.17 eV. An edge lies between the mesh's points, where the correction is interpolated. The numerical error is about ±0.06 eV, mostly from the basis.", "Spin–orbit coupling changes r²SCAN's gap by under 0.02 eV."]}, "run_times": {"this_property": ["G₀W₀@r²SCAN quasiparticle energies with their ground state, 2 runs (20 atoms, 958 bands, 100 eV screening cutoff): 39 s (2×2×2 k-mesh) and 67 s (16 k-points) on 16 vCPUs (AMD EPYC).", "G₀W₀@r²SCAN quasiparticle energies with their ground state (20 atoms, 2 k-points, 958 bands, 100 eV screening cutoff): 25 s on 4 vCPUs (AMD EPYC).", "G₀W₀@r²SCAN quasiparticle energies with their ground state (20 atoms, 2 k-points, 1,024 bands, 105 eV screening cutoff): 11 min on 4 vCPUs (AMD EPYC).", "G₀W₀@r²SCAN quasiparticle energies with their ground state (20 atoms, 2 k-points, 1,940 bands, 165 eV screening cutoff): 5.1 min on 16 vCPUs (AMD EPYC).", "G₀W₀@r²SCAN quasiparticle energies with their ground state (20 atoms, 2 k-points, 3,759 bands, 260 eV screening cutoff): 15 min on 60 vCPUs (Intel Xeon).", "r²SCAN single point with band energies, 2 runs (20 atoms, 24 k-points, bands at 2 k-points): 9 to 10 s each on 4 vCPUs (AMD EPYC).", "r²SCAN+SOC single point with band energies (20 atoms, 24 k-points, with a search for the band edges over many further k-points): 21 s on 16 vCPUs (AMD EPYC).", "Together these used 18 vCPU-hours."]}}